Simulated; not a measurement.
{"formula": "MgB4", "space_group": "Pnma", "property": "lattice thermal conductivity", "of": {"temperature_K": 300}, "method": {"name": "the phonons' Boltzmann equation with three-phonon, four-phonon and isotope scattering, and wave-like tunnelling between branches, on forces from r²SCAN", "program": "The DFT code, phono3py 4.13 and FourPhonon 1.3, with our own scripts for the force constants", "known_error": "In our test of r²SCAN near 300 K on 44 crystals that are bonded in three dimensions, it lay typically 13% above single crystals' measured values and 50% above polycrystals', and one in ten was off by a factor of 2."}, "notes": ["The conductivity is a mean over directions, for the perfect lattice as it is at 0 K, whether or not that survives to this temperature.", "The force constants were fitted to the forces in 70 randomly displaced supercells, with Born charges found by perturbation theory with r²SCAN.", "The strongest bonds set the cubic forces' share, which says little of a loosely held atom.", "The carriers' medians are weighted by the heat that each mode carries, and that of the free path needn't be the product of the other two. These medians follow whichever modes still carry the heat, so more scattering can raise them.", "Branches are counted from the lowest at each wavevector.", "The phonons' mesh has 315 wavevectors, and a listed mode's share of the heat is that of all its equivalent wavevectors together. The modes nearest Γ also stand for the longer waves that the mesh misses, so their shares, and those of the lowest frequencies, depend on the mesh.", "Tunnelling between branches is in the conductivity, and is left out of the shares of the heat and of the medians. Tunnelling isn't calculated again for any figure in grains, with one isotope or without four-phonon scattering.", "The grains' walls are taken to scatter every phonon.", "Wavevectors q are in the reciprocal axes of the conventional cell."], "caution": "The crystal's structure or ground state is in some doubt; see the notes after the results.", "values": {"conductivity_W_per_m_K": 14, "conductivity_by_axis_W_per_m_K": {"a": 12, "b": 17, "c": 12}, "isotopically_pure_conductivity_W_per_m_K": 15, "conductivity_in_100_nm_grains_W_per_m_K": 9.1, "lattice_thermal_diffusivity_mm2_per_s": 5.3, "isochoric_heat_capacity_MJ_per_m3_K": 2.56, "heat_carriers": {"median_free_path_nm": 26, "median_speed_km_per_s": 6.4, "median_lifetime_ps": 4.5, "percent_of_heat_capacity_that_carries_half_the_heat": 0.99}, "frequency_below_which_heat_is_carried_cm-1": {"50%": 153, "90%": 463}, "percent_of_heat_by_frequency_cm-1": {"0 to 100": 32, "100 to 200": 30, "200 to 300": 17, "300 to 400": 8, "400 to 500": 6, "500 to 600": 4, "over 600": 3}, "percent_of_heat_by_branch": {"1": 12, "2": 15, "3": 14, "4": 13, "5": 7, "6": 0, "7 to 60": 39}, "modes_that_carry_the_most_heat": [{"branch": 5, "at": "q = (1/7, 0, 1/5)", "equivalent_wavevectors": 4, "frequency_cm-1": 154, "speed_km_per_s": 11, "lifetime_ps": 14, "percent_of_heat": 6.2}, {"branch": 2, "at": "q = (1/7, 0, 0)", "equivalent_wavevectors": 2, "frequency_cm-1": 74, "speed_km_per_s": 8.2, "lifetime_ps": 36, "percent_of_heat": 5.0}, {"branch": 4, "at": "q = (0, 0, 1/5)", "equivalent_wavevectors": 2, "frequency_cm-1": 97, "speed_km_per_s": 10, "lifetime_ps": 18, "percent_of_heat": 4.2}, {"branch": 3, "at": "q = (1/7, 0, 0)", "equivalent_wavevectors": 2, "frequency_cm-1": 84, "speed_km_per_s": 9.3, "lifetime_ps": 21, "percent_of_heat": 3.7}, {"branch": 4, "at": "q = (0, 1/9, 0)", "equivalent_wavevectors": 2, "frequency_cm-1": 112, "speed_km_per_s": 11, "lifetime_ps": 12, "percent_of_heat": 2.8}, {"branch": 1, "at": "q = (1/7, 0, 1/5)", "equivalent_wavevectors": 4, "frequency_cm-1": 59, "speed_km_per_s": 5.2, "lifetime_ps": 28, "percent_of_heat": 2.7}, {"branch": 2, "at": "q = (0, 0, 1/5)", "equivalent_wavevectors": 2, "frequency_cm-1": 75, "speed_km_per_s": 7.9, "lifetime_ps": 17, "percent_of_heat": 2.4}, {"branch": 2, "at": "q = (0, 1/9, 0)", "equivalent_wavevectors": 2, "frequency_cm-1": 57, "speed_km_per_s": 6.6, "lifetime_ps": 24, "percent_of_heat": 2.1}], "heat_capacity_weighted_anharmonic_linewidth_percent_of_frequency": 1.1, "cubic_forces_at_classical_thermal_displacements_percent_of_harmonic": 13, "four_phonon_percent_of_heat_carrying_phonons_scattering": 12, "tunnelling_percent_of_conductivity": 4}, "structure": {"cell": {"a": 5.483, "b": 4.38, "c": 7.398}, "sites": [["Mg", "4c", 0.043, 0.25, 0.1386], ["B", "4c", 0.0521, 0.25, 0.6478], ["B", "4c", 0.2214, 0.25, 0.8477], ["B", "8d", 0.1328, 0.0581, 0.4372]], "relaxed_in": "r²SCAN", "starting_structure": "a measured one from the Crystallography Open Database"}, "ground_state": {"method": "r²SCAN", "program": "dft", "energy_above_hull_meV_per_atom": 0, "magnetic_order": "none"}, "notes_on_the_results": {"notes": ["The conductivity would be 18% higher without four-phonon scattering, and 1% lower in the relaxation-time approximation.", "Our own correction for the longest sound waves, which phono3py's mesh samples poorly, gives 16% of the conductivity.", "A separate calculation of its harmonic spectrum, by frozen waves, found no imaginary mode at its own wavevectors.", "The remaining notes are on the crystal's structure and ground state.", "In r²SCAN, a gap as narrow as this crystal's is often half the real one, or less."]}, "run_times": {"this_property": ["Drawing of randomly displaced supercells: 3 s on 4 vCPUs (AMD EPYC).", "r²SCAN single point, 74 runs: from 8 s (100 atoms, 2×2×2 k-mesh) to 51 s (100 atoms, 3×3×3 k-mesh) on 16 vCPUs, summing to 22 min.", "r²SCAN DFPT permittivity and Born charges with their ground state (20 atoms, 120 k-points, 1,568-point k-mesh for the field's response in a reduced basis): 89 s on 16 vCPUs (AMD EPYC).", "phono3py and FourPhonon, phonon Boltzmann transport with three-phonon scattering and randomly sampled four-phonon processes, after a fit of force constants to given forces (20 atoms, 315 three-phonon q-points): 2.9 min on 16 vCPUs (AMD EPYC).", "Together these used 6.9 vCPU-hours."]}}